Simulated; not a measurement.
{"formula": "Pb2HoAl3O8", "space_group": "Pn-3m", "property": "orbital make-up of the electronic states", "method": {"name": "r²SCAN, with Löwdin's projections of the states", "program": "our DFT code", "known_error": "In our tests on 61 crystals, our DFT code and VASP agreed within 0.05 eV on a centre and 1 point on a share nine times in ten, but another choice of orbitals often changes a share by 10 to 60% of itself, and typically moves a centre by 0.1 eV, or by 0.3 for an early metal's d and 0.7 for a metal's p."}, "notes": ["Our DFT code projects the states on free atoms' orbitals, made orthogonal by Löwdin's method, and our own script averages over energy, so counts and shares are approximate.", "A shell's centre is the mean energy of the middle 80% of its filled states, over all its element's atoms, and its marks are the means around their 10% and 90% points. Its count includes its share of the bonds, so a formally empty shell has one too.", "What a shell has below the lowest energy that is counted, as in the 2s bands of N, O and F, is left out, so its count can be short.", "Energies are from the valence-band top, and states are counted down to −12 eV, or −17 for Pb 6s. A shell may have gaps between its marks, so its centre is a mean and needn't be a level. Weight in a distant band can pull a mark far out, and the centre too.", "The shares of the highest filled and the lowest empty state are means over any states that are degenerate with them. Those within 0.3 eV can differ, since a flatter band nearby can outweigh that state.", "The rest of the states lies in shells that aren't named, such as most elements' outer s, or in no orbital, as between the atoms. Most metals' empty p shells aren't projected on, so their neighbours' counts and shares take in part of that weight.", "The d shell of Ho is wide enough to take in part of the neighbours' states, so its weight in the filled states can be too high.", "These states are calculated without spin–orbit coupling, which would split Pb 6p.", "The remaining notes are on the crystal's structure and ground state.", "Ho is calculated as trivalent, with its 4f electrons held in the core, so their moment and levels are left out. Its PAW file is pslibrary's, regenerated with an added f projector that was set by agreement with VASP.", "The gap in r²SCAN is usually too narrow, but the 4f levels that are left out, above all Pr's and Tb's, can really lie inside a wide gap, and make the real one narrower still.", "With spin–orbit coupling a gap in r²SCAN is usually too narrow, so it needn't be nearer the real one than the gap without.", "The ground state's values with spin–orbit coupling are our DFT code's without it, plus the changes that VASP finds in r²SCAN, since our DFT code can't add it with our PAW files that hold 4f electrons in the core."], "caution": "The crystal's structure or ground state is in some doubt; see the notes after the results.", "values": {"filled_shells": {"Pb 6s": {"electrons_per_atom": 1.8, "centre_eV": -5.4, "lower_mark_eV": -6.9, "upper_mark_eV": -0.4}, "Pb 6p": {"electrons_per_atom": 0.9, "centre_eV": -2.31, "lower_mark_eV": -3.7, "upper_mark_eV": -0.4}, "Ho 5d": {"electrons_per_atom": 1.1, "centre_eV": -2.41, "lower_mark_eV": -5.0, "upper_mark_eV": -0.8}, "Al 3p": {"electrons_per_atom": 0.7, "centre_eV": -3.34, "lower_mark_eV": -5.4, "upper_mark_eV": -1.6}, "O 2p": {"electrons_per_atom": 5.1, "centre_eV": -2.17, "lower_mark_eV": -4.7, "upper_mark_eV": -0.7}}, "shares_within_0.3_eV_of_the_valence_band_top_percent": {"O 2p": 70, "Pb 6s": 20, "Pb 6p": 8, "Ho 5d": 1, "the rest": 1}, "shares_within_0.3_eV_of_the_conduction_band_bottom_percent": {"Pb 6p": 68, "O 2p": 7, "Al 3p": 5, "Ho 5d": 2, "Pb 6s": 1, "the rest": 18}, "shares_of_the_highest_filled_state_percent": {"O 2p": 69, "Pb 6s": 22, "Pb 6p": 8, "the rest": 1}, "shares_of_the_lowest_empty_state_percent": {"Pb 6p": 68, "Al 3p": 5, "O 2p": 5, "Ho 5d": 2, "the rest": 19}}, "structure": {"origin_choice": 2, "cell": {"a": 9.429}, "sites": [["Pb", "8e", 0.3841, 0.3841, 0.3841], ["Ho", "4b", 0, 0, 0], ["Al", "12f", 0.5, 0.25, 0.75], ["O", "8e", 0.1375, 0.1375, 0.1375], ["O", "24k", 0.0908, 0.0908, 0.7654]], "relaxed_in": "r²SCAN", "starting_structure": "a measured one from the Crystallography Open Database"}, "ground_state": {"method": "r²SCAN", "program": "our DFT code", "energy_above_hull_meV_per_atom": 43, "magnetic_order_without_4f_moments": "none"}, "notes_on_the_results": {"notes": ["The remaining notes are on the crystal's structure and ground state.", "The ground state's band edges weren't searched for again with spin–orbit coupling, so its gap with that may be too wide."]}, "run_times": {"this_property": ["Our DFT code, r²SCAN single point with density of states (56 atoms, 3×3×3 k-mesh, 6×6×6 k-mesh for the density of states): 71 s on 16 vCPUs (Intel Xeon)."]}}